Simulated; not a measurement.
{"formula": "SrScPt2", "space_group": "P4/mmm", "property": "optical response and colour of a metal", "method": {"name": "r²SCAN", "program": "dft", "known_error": "In our tests on 21 metals, its reflectance near 633 nm missed the measured one by 4 percentage points in the median, but by 19 to 28 in copper, TiN and AuAl₂, and in an earlier test by 38 in VN."}, "notes": ["The spectrum is that of independent particles, without local fields or spin–orbit coupling. The free electrons' damping isn't calculated, but taken as 0.1 eV. The transitions between bands are smeared by 0.1 eV, and their lifetimes, which would smooth peaks and dips, are left out.", "A reflectance is a flat surface's at normal incidence, and the colour is that of its mirror reflection in daylight. They and ε are means over polarisations. The film is free-standing and has that mean ε, and the sunlight is AM1.5G. The sphere is far smaller than the wavelength, and a value for a range is a mean over photon energy.", "The lowest plasmon is taken as the first energy at which ε₁ rises through zero with an ε₂ under 2, or under 5 if that zero is sharp. The strongest peak of energy loss can lie far higher. Over 8 eV ε₁ often grazes zero, so the plasmon can be many eV wide, and another zero could have counted. Its energy hasn't been tested against measurement."], "values": {"unscreened_plasma_energy_of_free_electrons_eV": 5.57, "least_unscreened_plasma_energy_over_polarisations_eV": 5.29, "polarisation_of_plasmon_and_onset": "none, as they are those of the mean ε", "lowest_plasmon_eV": 10.95, "interband_onset_eV": null, "reflectance_percent": {"450 nm": 40, "550 nm": 55, "633 nm": 59, "650 nm": 60}, "permittivity_at_633_nm": {"ε1": -6.2, "ε2": 13}, "interband_ε2": {"0.5 eV": 21, "0.75 eV": 19, "1 eV": 24, "1.25 eV": 22, "1.5 eV": 19, "2 eV": 12, "3 eV": 8.7, "5 eV": 10}, "plasmonic_quality_−ε1/ε2_at_633_nm": 0.49, "colour_CIELAB": {"L*": 79, "a*": -2, "b*": 14, "C*": 14}, "sunlight_absorbed_by_an_opaque_piece_percent": 40, "daylight_through_a_10_nm_film_percent": 38, "width_of_hyperbolic_range_eV": 0.0, "absorption_of_a_small_sphere_in_water_um2_per_um3": {"400 to 700 nm": 26, "700 to 1350 nm": 6.3}, "mean_interband_ε2_from_800_to_2500_nm": 21}, "structure": {"cell": {"a": 3.393, "c": 7.255}, "sites": [["Sr", "1a", 0, 0, 0], ["Sc", "1b", 0, 0, 0.5], ["Pt", "2h", 0.5, 0.5, 0.2987]], "relaxed_in": "r²SCAN", "starting_structure": "a calculated one from the Alexandria database"}, "ground_state": {"method": "r²SCAN", "program": "dft", "energy_above_hull_meV_per_atom": 50, "magnetic_order": "none"}, "notes_on_the_results": {"notes": ["The free electrons' plasma energy is 5.57 eV (5.7 across c and 5.3 along c). The mean ε₁ first rises through zero at 2.78 eV, but with an ε₂ of 7.9 that is too damped to count as a plasmon. The lowest zero that is sharp, or has little loss, is the plasmon at 10.95 eV.", "Up to 8 eV, the mean ε₂ of the transitions between bands has local peaks of 24 at 1.0 eV and 11 at 4.8 eV. It is already over 1 at 0.3 eV, the lowest energy that is looked at, so no onset is given. A clear window, in which it stays under 1 just above the plasmon, is looked for only where the plasmon lies under 5 eV.", "At 633 nm, by axis, ε is −10 + 12i across c and 1.7 + 14i along c. Depending on the polarisation, it reflects 67% across c and 45% along c, a contrast of 21 points by the unrounded values.", "Between 0.5 and 5 eV, a small sphere of it in water absorbs with its most prominent peak at 3.66 eV, where its cross-section for each volume is 45 μm² per μm³ and ε is −2.5 + 6.0i for the polarisation that absorbs most. The sphere's plasmon needs ε₁ near −3.5 and a small ε₂.", "From 1.20 eV to 3.09 eV, ε₁ is negative for one polarisation and positive for another, and that is the widest of several such stretches. But to count as hyperbolic it has to be larger in size than ε₂ in both, and no such range is 0.05 eV wide. Within that stretch it comes nearest at 1.36 eV, where ε is −16 + 25i across c and 4.6 + 15i along c."]}, "run_times": {"this_property": ["r²SCAN single point with independent-particle optics (4 atoms, 648 k-points, 324-point k-mesh for the optics, 75 bands, k·p interpolation between the k-points): 26 s on 4 vCPUs (AMD EPYC)."]}}